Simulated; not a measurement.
{"series": "infrared bands: on several surfaces: Si(nPr)(OMe)₃ binds at X–H and loses nPr as C₃H₈", "what_changes": "the surface", "about": "These values are gathered from the members' own records, and the series may have further members that aren't given here. A pair of members is compared in the methods that have both. The methods disagree on it if two put it in opposite orders, each by more than any stated margin, and it's otherwise too close to tell if one is within that margin. Signs are counted likewise. A percentage is null where the mean size is within the margin. Agreement between methods doesn't show that they're right.", "quantities": [{"quantity": "the harmonic wavenumber of the mean C–H stretch of CH₃ on O, after the step, in cm⁻¹", "methods_and_checks": ["Plane-wave PAW DFT on slabs in VASP 6.6.1, with each method's force constants at its own minimum, for the atoms around the named group alone. In the quantity's name, M stands for an added group's central atom, A for one of the face's own atoms other than C, N, O or a chalcogen, and Hal for a halogen. A mean is over r²SCAN+rVV10's modes of that motion, by our code's assignment, whatever their phase or intensity, so neither it nor a highest mode need be where a member's band peaks. The other methods' modes are matched to those. Anharmonicity, which these values lack, lowers a stretch of H by about 4%, or more if it's hydrogen-bonded. Against 27 measured bands of groups on oxides and nitrides, mostly as powders or films, r²SCAN+rVV10's wavenumbers (with anharmonicity for stretches of H, and otherwise harmonic) are a median 1.5% off, or 27 cm⁻¹, with 11 too high. 25 are within 6%, and the worst is 9% off. Of 24 differences of 20 cm⁻¹ or more between like bands, 19 have the right sign, and their median error is 60%. 2 more measured bands couldn't be matched with a calculated one. 1 hadn't finished, and couldn't turn the verdict. That missed our marks, which were a median of 2.5%, nine in ten within 6%, four signs in five, and differences to 50%."], "members": [{"member": "amorphous SiO₂ with 4.1 OH per nm²", "r²SCAN+rVV10": 3073.0, "rev-vdW-DF2": 2989.0, "PBEsol": 2999.0}, {"member": "α-cristobalite SiO₂(101) with 4.9 single silanols per nm²", "r²SCAN+rVV10": 3081.0, "rev-vdW-DF2": 2997.0, "PBEsol": 3008.0}], "agreement": {"margin": 10.0, "all methods": {"on_each_member's_sign": {"agree": 2, "disagree": 0}, "on_each_pair's_order": {"agree": 0, "disagree": 0, "too_close_to_tell": 1}}, "rev-vdW-DF2 against r²SCAN+rVV10": {"on_each_member's_sign": {"agree": 2, "disagree": 0}, "on_each_pair's_order": {"agree": 0, "disagree": 0, "too_close_to_tell": 1}, "mean_difference": -84.0, "mean_absolute_difference_as_percent_of_the_mean_size": 2.7, "mean_absolute_difference_in_changes_between_members_as_percent_of_their_mean_size": null}, "PBEsol against r²SCAN+rVV10": {"on_each_member's_sign": {"agree": 2, "disagree": 0}, "on_each_pair's_order": {"agree": 0, "disagree": 0, "too_close_to_tell": 1}, "mean_difference": -73.5, "mean_absolute_difference_as_percent_of_the_mean_size": 2.4, "mean_absolute_difference_in_changes_between_members_as_percent_of_their_mean_size": null}}}, {"quantity": "the harmonic wavenumber of the mean umbrella of CH₃ on O, after the step, in cm⁻¹", "methods_and_checks": ["Plane-wave PAW DFT on slabs in VASP 6.6.1, with each method's force constants at its own minimum, for the atoms around the named group alone. In the quantity's name, M stands for an added group's central atom, A for one of the face's own atoms other than C, N, O or a chalcogen, and Hal for a halogen. A mean is over r²SCAN+rVV10's modes of that motion, by our code's assignment, whatever their phase or intensity, so neither it nor a highest mode need be where a member's band peaks. The other methods' modes are matched to those. Anharmonicity, which these values lack, lowers a stretch of H by about 4%, or more if it's hydrogen-bonded. Against 27 measured bands of groups on oxides and nitrides, mostly as powders or films, r²SCAN+rVV10's wavenumbers (with anharmonicity for stretches of H, and otherwise harmonic) are a median 1.5% off, or 27 cm⁻¹, with 11 too high. 25 are within 6%, and the worst is 9% off. Of 24 differences of 20 cm⁻¹ or more between like bands, 19 have the right sign, and their median error is 60%. 2 more measured bands couldn't be matched with a calculated one. 1 hadn't finished, and couldn't turn the verdict. That missed our marks, which were a median of 2.5%, nine in ten within 6%, four signs in five, and differences to 50%."], "members": [{"member": "amorphous SiO₂ with 4.1 OH per nm²", "r²SCAN+rVV10": 1471.0, "rev-vdW-DF2": 1428.0, "PBEsol": 1409.0}, {"member": "α-cristobalite SiO₂(101) with 4.9 single silanols per nm²", "r²SCAN+rVV10": 1474.0, "rev-vdW-DF2": 1432.0, "PBEsol": 1412.0}], "agreement": {"margin": 10.0, "all methods": {"on_each_member's_sign": {"agree": 2, "disagree": 0}, "on_each_pair's_order": {"agree": 0, "disagree": 0, "too_close_to_tell": 1}}, "rev-vdW-DF2 against r²SCAN+rVV10": {"on_each_member's_sign": {"agree": 2, "disagree": 0}, "on_each_pair's_order": {"agree": 0, "disagree": 0, "too_close_to_tell": 1}, "mean_difference": -42.5, "mean_absolute_difference_as_percent_of_the_mean_size": 2.9, "mean_absolute_difference_in_changes_between_members_as_percent_of_their_mean_size": null}, "PBEsol against r²SCAN+rVV10": {"on_each_member's_sign": {"agree": 2, "disagree": 0}, "on_each_pair's_order": {"agree": 0, "disagree": 0, "too_close_to_tell": 1}, "mean_difference": -62.0, "mean_absolute_difference_as_percent_of_the_mean_size": 4.2, "mean_absolute_difference_in_changes_between_members_as_percent_of_their_mean_size": null}}}, {"quantity": "the harmonic wavenumber of the highest heavy-atom stretch of O on A and M, after the step, in cm⁻¹", "methods_and_checks": ["Plane-wave PAW DFT on slabs in VASP 6.6.1, with each method's force constants at its own minimum, for the atoms around the named group alone. In the quantity's name, M stands for an added group's central atom, A for one of the face's own atoms other than C, N, O or a chalcogen, and Hal for a halogen. A mean is over r²SCAN+rVV10's modes of that motion, by our code's assignment, whatever their phase or intensity, so neither it nor a highest mode need be where a member's band peaks. The other methods' modes are matched to those. Anharmonicity, which these values lack, lowers a stretch of H by about 4%, or more if it's hydrogen-bonded. Against 27 measured bands of groups on oxides and nitrides, mostly as powders or films, r²SCAN+rVV10's wavenumbers (with anharmonicity for stretches of H, and otherwise harmonic) are a median 1.5% off, or 27 cm⁻¹, with 11 too high. 25 are within 6%, and the worst is 9% off. Of 24 differences of 20 cm⁻¹ or more between like bands, 19 have the right sign, and their median error is 60%. 2 more measured bands couldn't be matched with a calculated one. 1 hadn't finished, and couldn't turn the verdict. That missed our marks, which were a median of 2.5%, nine in ten within 6%, four signs in five, and differences to 50%."], "members": [{"member": "amorphous SiO₂ with 4.1 OH per nm²", "note": "Here it's the highest heavy-atom stretch of O on two Si.", "r²SCAN+rVV10": 1136.0, "rev-vdW-DF2": 1098.0, "PBEsol": 1117.0}, {"member": "α-cristobalite SiO₂(101) with 4.9 single silanols per nm²", "note": "Here it's the highest heavy-atom stretch of O on two Si.", "r²SCAN+rVV10": 1160.0, "rev-vdW-DF2": 1117.0, "PBEsol": 1132.0}], "agreement": {"margin": 10.0, "all methods": {"on_each_member's_sign": {"agree": 2, "disagree": 0}, "on_each_pair's_order": {"agree": 1, "disagree": 0}}, "rev-vdW-DF2 against r²SCAN+rVV10": {"on_each_member's_sign": {"agree": 2, "disagree": 0}, "on_each_pair's_order": {"agree": 1, "disagree": 0}, "mean_difference": -40.5, "mean_absolute_difference_as_percent_of_the_mean_size": 3.5, "mean_absolute_difference_in_changes_between_members_as_percent_of_their_mean_size": 20.8}, "PBEsol against r²SCAN+rVV10": {"on_each_member's_sign": {"agree": 2, "disagree": 0}, "on_each_pair's_order": {"agree": 1, "disagree": 0}, "mean_difference": -23.5, "mean_absolute_difference_as_percent_of_the_mean_size": 2.0, "mean_absolute_difference_in_changes_between_members_as_percent_of_their_mean_size": 37.5}}}]}